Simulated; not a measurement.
{"formula": "ZnGeN2", "space_group": "Pna2_1", "property": "phonon spectrum", "method": {"name": "harmonic phonons by finite displacements in r²SCAN", "program": "The DFT code for the forces and phonopy 4.13 for the interpolation, with our own scripts for the force constants and sums", "known_error": "In our tests of r²SCAN on insulators without moments, the highest optical frequency at Γ, without any longitudinal shift, was typically 1.3% from the measured one (91 crystals) and the entropy at 298 K 1.2% (62), with nine in ten within about 6 and 4%, but one soft polar mode was 30% too low."}, "notes": ["The force constants are from frozen waves at 12 distinct wavevectors, on a superlattice that is at least 10 Å across.", "The LO–TO splitting is from Born charges and ε∞ found by perturbation theory with r²SCAN.", "The optical frequencies at Γ are without the shift of the longitudinal modes.", "The sums over the modes are given whether or not the crystal survives to each temperature, and leave out anharmonicity and thermal expansion.", "An instability between the calculated wavevectors could be missed, as could a weak one to a uniform strain.", "The Debye temperature is that of a Debye spectrum with the same mean frequency, and can lie far from the usual one, which rests on the sound waves.", "The dispersion's lines are in the reciprocal axes of the conventional cell, and run from Γ up to the wave that doubles the primitive cell. A point with * is interpolated, which is least sure for the lowest branches, and can make a real mode imaginary. At ζ = 0 the longitudinal modes have their shift for that direction.", "Wavevectors q are in the reciprocal axes of the conventional cell.", "The remaining notes are on the crystal's structure and ground state.", "The gap in r²SCAN is typically 20 to 30% too narrow, by our tests."], "values": {"has_imaginary_modes": false, "highest_frequency_cm-1": 822, "optical_frequencies_at_gamma_cm-1": [131, 132, 132, 158, 163, 165, 168, 182, 187, 188, 197, 204, 218, 233, 263, 264, 299, 300, 320, 329, 333, 459, 467, 467, 477, 496, 504, 534, 539, 567, 578, 588, 606, 612, 645, 652, 666, 719, 735, 743, 748, 758, 774, 776, 785], "highest_longitudinal_frequency_at_gamma_cm-1": 822, "frequencies_at_zone_boundary_cm-1": {"q = (0, 1/2, 0)": [97, 97, 102, 102, 153, 153, 169, 169, 173, 173, 183, 183, 198, 198, 209, 209, 222, 222, 279, 279, 310, 310, 319, 319, 462, 462, 489, 489, 510, 510, 537, 537, 588, 588, 597, 597, 643, 643, 686, 686, 725, 725, 757, 757, 772, 772, 796, 796], "q = (0, 0, 1/2)": [102, 102, 105, 105, 144, 144, 146, 146, 163, 163, 164, 164, 200, 200, 204, 204, 230, 230, 298, 298, 314, 314, 339, 339, 469, 469, 472, 472, 500, 500, 535, 535, 592, 592, 598, 598, 649, 649, 669, 669, 726, 726, 728, 728, 783, 783, 798, 798], "q = (1/2, 0, 0)": [104, 104, 108, 108, 131, 131, 153, 153, 166, 166, 173, 173, 211, 211, 215, 215, 221, 221, 293, 293, 310, 310, 319, 319, 461, 461, 481, 481, 505, 505, 538, 538, 578, 578, 610, 610, 640, 640, 652, 652, 736, 736, 750, 750, 773, 773, 799, 799], "q = (1/2, 1/2, 0)": [129, 129, 130, 130, 139, 139, 140, 140, 169, 169, 184, 184, 215, 215, 222, 222, 242, 242, 258, 258, 303, 303, 313, 313, 475, 475, 479, 479, 516, 516, 516, 516, 591, 591, 620, 620, 626, 626, 671, 671, 738, 738, 749, 749, 786, 786, 786, 786], "q = (0, 1/2, 1/2)": [132, 132, 139, 139, 140, 140, 147, 147, 161, 161, 167, 167, 204, 204, 213, 213, 244, 244, 263, 263, 315, 315, 332, 332, 455, 455, 487, 487, 496, 496, 543, 543, 592, 592, 614, 614, 641, 641, 682, 682, 725, 725, 735, 735, 783, 783, 796, 796], "q = (1/2, 0, 1/2)": [139, 139, 139, 139, 150, 150, 150, 150, 158, 158, 158, 158, 182, 182, 182, 182, 268, 268, 268, 268, 326, 326, 326, 326, 470, 470, 470, 470, 522, 522, 522, 522, 604, 604, 604, 604, 654, 654, 654, 654, 725, 725, 725, 725, 793, 793, 793, 793], "q = (1/2, 1/2, 1/2)": [142, 142, 147, 147, 149, 149, 161, 161, 166, 166, 169, 169, 184, 184, 187, 187, 275, 275, 277, 277, 310, 310, 310, 310, 459, 459, 484, 484, 500, 500, 537, 537, 609, 609, 611, 611, 650, 650, 665, 665, 721, 721, 734, 734, 785, 785, 798, 798]}, "dispersion_cm-1": {"(ζ, 0, 0)": {"ζ = 0": [0, 0, 0, 131, 132, 132, 158, 163, 165, 168, 182, 187, 188, 197, 206, 218, 233, 263, 264, 299, 300, 320, 329, 333, 459, 467, 477, 478, 504, 534, 539, 549, 567, 578, 606, 612, 625, 645, 652, 666, 719, 743, 748, 758, 774, 774, 776, 822], "ζ = 1/4*": [56, 60, 108, 126, 138, 147, 147, 150, 160, 167, 169, 179, 181, 199, 208, 217, 233, 263, 276, 300, 306, 312, 321, 328, 459, 468, 474, 487, 498, 521, 539, 545, 570, 580, 608, 609, 633, 640, 656, 657, 726, 743, 747, 755, 773, 773, 784, 816], "ζ = 1/2": [104, 104, 108, 108, 131, 131, 153, 153, 166, 166, 173, 173, 211, 211, 215, 215, 221, 221, 293, 293, 310, 310, 319, 319, 461, 461, 481, 481, 505, 505, 538, 538, 578, 578, 610, 610, 640, 640, 652, 652, 736, 736, 750, 750, 773, 773, 799, 799]}, "(0, ζ, 0)": {"ζ = 0": [0, 0, 0, 131, 132, 132, 158, 163, 166, 168, 182, 187, 188, 197, 204, 218, 236, 263, 264, 300, 303, 320, 329, 333, 459, 467, 467, 477, 496, 526, 539, 539, 567, 578, 588, 612, 645, 652, 666, 691, 719, 735, 743, 758, 774, 776, 785, 803], "ζ = 1/4*": [51, 53, 93, 133, 138, 142, 152, 157, 164, 177, 178, 186, 199, 201, 214, 218, 228, 230, 275, 292, 303, 319, 323, 327, 458, 466, 481, 485, 495, 524, 537, 538, 575, 582, 590, 609, 644, 647, 675, 690, 721, 730, 750, 758, 774, 774, 788, 801], "ζ = 1/2": [97, 97, 102, 102, 153, 153, 169, 169, 173, 173, 183, 183, 198, 198, 209, 209, 222, 222, 279, 279, 310, 310, 319, 319, 462, 462, 489, 489, 510, 510, 537, 537, 588, 588, 597, 597, 643, 643, 686, 686, 725, 725, 757, 757, 772, 772, 796, 796]}, "(0, 0, ζ)": {"ζ = 0": [0, 0, 0, 131, 132, 132, 158, 163, 165, 168, 182, 187, 188, 197, 204, 222, 233, 263, 264, 299, 301, 320, 329, 333, 459, 467, 467, 496, 504, 517, 534, 539, 567, 588, 606, 612, 645, 652, 661, 666, 719, 735, 743, 748, 774, 776, 785, 819], "ζ = 1/4": [58, 60, 123, 126, 127, 142, 147, 148, 161, 165, 169, 171, 184, 204, 205, 207, 219, 272, 280, 301, 309, 319, 329, 337, 458, 467, 468, 496, 496, 511, 533, 538, 578, 586, 605, 606, 648, 650, 665, 669, 722, 733, 734, 738, 778, 781, 788, 813], "ζ = 1/2": [102, 102, 105, 105, 144, 144, 146, 146, 163, 163, 164, 164, 200, 200, 204, 204, 230, 230, 298, 298, 314, 314, 339, 339, 469, 469, 472, 472, 500, 500, 535, 535, 592, 592, 598, 598, 649, 649, 669, 669, 726, 726, 728, 728, 783, 783, 798, 798]}}, "density_of_states": {"bin_width_cm-1": 50, "percent_of_modes": [0, 2, 12, 16, 7, 5, 9, 0, 0, 10, 7, 4, 8, 5, 8, 8, 1]}, "mean_frequency_cm-1": 415, "mean_frequency_by_element_cm-1": {"Zn": 188, "Ge": 283, "N": 595}, "debye_temperature_of_the_mean_frequency_K": 797, "widest_gap_cm-1": 115, "branch_groups": [{"branches": 24, "range_cm-1": [0, 340], "kinetic_energy_percent": {"Zn": 48, "Ge": 44}}, {"branches": 8, "range_cm-1": [455, 549], "kinetic_energy_percent": {"N": 92}}, {"branches": 8, "range_cm-1": [567, 691], "kinetic_energy_percent": {"N": 91}}, {"branches": 4, "range_cm-1": [719, 759], "kinetic_energy_percent": {"N": 92}}, {"branches": 4, "range_cm-1": [771, 822], "kinetic_energy_percent": {"N": 94}}], "zero_point_energy_meV_per_atom": 77.2, "vibrational_free_energy_meV_per_atom": {"50 K": 77, "100 K": 76, "200 K": 69, "298 K": 54, "600 K": -22, "1000 K": -178}, "vibrational_entropy_J_per_K_mol_atoms": {"50 K": 0.7, "100 K": 3.7, "200 K": 10.7, "298 K": 16.9, "600 K": 31.1, "1000 K": 43.1}, "isochoric_heat_capacity_J_per_K_mol_atoms": {"50 K": 2.2, "100 K": 6.9, "200 K": 13.4, "298 K": 17.6, "600 K": 22.5, "1000 K": 24.0}, "isochoric_specific_heat_at_298_K_J_per_g_K": 0.424, "mean_on_site_force_constant_N_per_m": {"Zn": 163, "Ge": 449, "N": 313}, "rms_displacement_along_one_axis_at_298_K_Å": {"Zn": 0.069, "Ge": 0.054, "N": 0.064}, "rms_displacement_along_one_axis_at_0_K_Å": {"Zn": 0.04, "Ge": 0.033, "N": 0.049}, "rms_displacement_by_axis_at_298_K_Å": {"Zn": {"a": 0.071, "b": 0.068, "c": 0.07}, "Ge": {"a": 0.054, "b": 0.054, "c": 0.054}, "N": {"a": 0.064, "b": 0.063, "c": 0.063}}}, "measured": ["Measured: highest zone-centre phonon 785.9 cm⁻¹ (single crystal, polarized micro-Raman)."], "structure": {"cell": {"a": 5.447, "b": 6.425, "c": 5.188}, "sites": [["Zn", "4a", 0.0837, 0.1246, 0], ["Ge", "4a", 0.0767, 0.6254, 0.0008], ["N", "4a", 0.0661, 0.61, 0.3595], ["N", "4a", 0.0979, 0.1403, 0.3929]], "relaxed_in": "r²SCAN", "starting_structure": "a measured one from the Crystallography Open Database"}, "ground_state": {"method": "r²SCAN", "program": "dft", "energy_above_hull_meV_per_atom": 0, "magnetic_order": "none"}, "notes_on_the_results": {"notes": ["The zone's boundary is listed only where a wave doubles the cell. The softest mode there has 48% of its kinetic energy on Zn, 39% on Ge and 13% on N, and moves the atoms mostly along c. Zn moves furthest."]}, "run_times": {"this_property": ["r²SCAN single point (16 atoms, 128 k-points): 21 s on 4 vCPUs (AMD EPYC).", "r²SCAN single point, 108 runs: from 7 s (16 atoms, 128 k-points) to 26 s (32 atoms, 64 k-points) on 16 vCPUs (AMD EPYC), summing to 35 min.", "r²SCAN single point, 48 runs (64 atoms, 32 k-points): 32 to 53 s each on 16 vCPUs (AMD EPYC), summing to 32 min.", "r²SCAN DFPT permittivity and Born charges with their ground state (16 atoms, 96 k-points, further k-points of its own for the field's response): 51 s on 16 vCPUs (Intel Xeon).", "phonopy, phonon spectrum and thermal properties from given force constants (16 atoms): 8 s on 4 vCPUs (Intel Xeon).", "phonopy, phonon density of states from given force constants (16 atoms): 3 s on 4 vCPUs (Intel Xeon).", "phonopy, phonon dispersion from given force constants (16 atoms): 2 s on 4 vCPUs (Intel Xeon).", "Together these used 18 vCPU-hours."]}}